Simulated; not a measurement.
{"formula": "NdTaO4", "space_group": "C2/c", "property": "effective masses", "method": {"name": "r²SCAN without spin–orbit coupling or phonons, as the bare bands' conductivity masses, averaged over each edge's carriers at 300 K", "program": "Our DFT code and BoltzTraP2 26.3.1", "known_error": "We have no test with 4f electrons in the core, and in our tests against HSE06 with spin–orbit coupling, r²SCAN's mean masses were 8% off for the electrons of 12 semiconductors and 13% off for the holes of nine, which were mostly too light."}, "notes": ["A carrier's mass is the harmonic mean over directions.", "The distance to the next band is the least at one k-point, among the states within 0.1 eV of the edge.", "Spin–orbit coupling on its heavy atoms can change the masses markedly.", "Real 4f levels, which are left out, can lie within the gap, and then take the place of a band edge.", "Coordinates of k are in the reciprocal axes of the conventional cell.", "The remaining notes are on the crystal's structure and ground state.", "Nd is calculated as trivalent, with its 4f electrons held in the core, so their moment and levels are left out. Its PAW file is pslibrary's, regenerated with an added f projector that was set by agreement with VASP.", "The gap in r²SCAN is usually too narrow, but the 4f levels that are left out, above all Pr's and Tb's, can really lie inside a wide gap, and make the real one narrower still.", "The ground state's values with spin–orbit coupling are our DFT code's without it, plus the changes that VASP finds in r²SCAN, since our DFT code can't add it with our PAW files that hold 4f electrons in the core."], "values": {"electron_mass_mₑ": 1.2, "electron_masses_by_direction_mₑ": {"at 17° from the normal to the ab plane": 0.84, "along b": 1.3, "at 17° from a": 1.8}, "electron_density_of_states_mass_mₑ": 1.4, "effective_density_of_conduction_states_at_300_K_per_cm3": 4.2e+19, "conduction_bottom_at": "zone-boundary point k = (0, 1, 0)", "distance_to_the_next_conduction_band_eV": 0.28, "hole_mass_mₑ": 2.2, "hole_masses_by_direction_mₑ": {"at 2° from the normal to the ab plane": 1.1, "at 2° from a": 3.0, "along b": 5.8}, "hole_density_of_states_mass_mₑ": 2.7, "effective_density_of_valence_states_at_300_K_per_cm3": 1.1e+20, "valence_top_at": "Γ", "distance_to_the_next_valence_band_eV": 0.16}, "structure": {"cell": {"a": 7.175, "b": 11.302, "c": 5.135, "beta": 130.03}, "sites": [["Nd", "4e", 0, 0.1316, 0.25], ["Ta", "4e", 0, 0.5995, 0.25], ["O", "8f", 0.15, 0.294, 0.6602], ["O", "8f", 0.2356, 0.4684, 0.1993]], "relaxed_in": "r²SCAN", "starting_structure": "a measured one from the Crystallography Open Database"}, "ground_state": {"method": "r²SCAN", "program": "our DFT code", "energy_above_hull_meV_per_atom": 0, "magnetic_order_without_4f_moments": "none"}, "run_times": {"this_property": ["Our DFT code, r²SCAN single point with band energies, 5 runs (12 atoms, 60 k-points): from 6 s (bands at 110 k-points) to 10 s (bands at 320 k-points) on 16 vCPUs (AMD EPYC), summing to 45 s.", "BoltzTraP2, band interpolation and Boltzmann transport (12 atoms, 6 bands, 625 irreducible k-points): 12 s on 4 vCPUs (AMD EPYC).", "Together these used 13 vCPU-minutes."]}}